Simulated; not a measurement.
{"formula": "C4H14N2O7S2Zn", "space_group": "P-1", "property": "electric field gradients and quadrupole couplings", "method": {"name": "r²SCAN+rVV10", "program": "dft", "known_error": "In our tests on 74 crystals, 83 quadrupole couplings of various elements lay typically 10% from the measured ones, and within 25% four times in five, though small ones can be far off."}, "notes": ["The gradients are for atoms at rest. Vzz is the tensor's principal value of largest size. A coupling is the size of eQVzz/h, for the isotope's tabulated quadrupole moment Q (Stone, IAEA, INDC(NDS)-0833, 2021). A site's number counts its element's sites in the structure's order.", "Our tests had no ²H, and no ¹⁴N in a molecule. Where water or a CH₃, NH₃ or NH₄ group turns, a measured coupling is an average, and can be far smaller.", "The remaining notes are on the crystal's structure and ground state.", "The gap in r²SCAN+rVV10 is typically 20 to 30% too narrow, by our tests."], "caution": "Some of these results are doubtful; see the notes after them.", "structure": {"cell": {"a": 7.925, "b": 8.365, "c": 8.698, "alpha": 88.34, "beta": 89.46, "gamma": 64}, "sites": [["N", "2i", 0.0699, 0.3283, 0.0755], ["N", "2i", 0.3893, 0.6682, 0.5661], ["H", "2i", 0.0322, 0.0747, 0.3491], ["H", "2i", 0.0303, 0.4693, 0.2793], ["H", "2i", 0.0764, 0.2318, 0.8548], ["H", "2i", 0.0463, 0.2295, 0.1331], ["H", "2i", 0.1214, 0.9266, 0.7688], ["H", "2i", 0.1507, 0.6163, 0.079], ["H", "2i", 0.1748, 0.4726, 0.8338], ["H", "2i", 0.2141, 0.2894, 0.0713], ["H", "2i", 0.2324, 0.5681, 0.444], ["H", "2i", 0.2645, 0.7451, 0.3488], ["H", "2i", 0.2664, 0.7509, 0.6236], ["H", "2i", 0.4052, 0.4483, 0.6981], ["H", "2i", 0.4667, 0.7393, 0.5485], ["H", "2i", 0.4598, 0.4458, 0.231], ["Zn", "2i", 0.4976, 0.0058, 0.7517], ["C", "2i", 0.0026, 0.6448, 0.0853], ["C", "2i", 0.026, 0.5051, 0.8372], ["C", "2i", 0.3327, 0.6222, 0.4175], ["C", "2i", 0.4977, 0.509, 0.6664], ["O", "2i", 0.0657, 0.8535, 0.7256], ["O", "2i", 0.21, 0.0381, 0.4982], ["O", "2i", 0.3154, 0.9434, 0.8607], ["O", "2i", 0.336, 0.2149, 0.3515], ["O", "2i", 0.325, 0.9324, 0.1421], ["O", "2i", 0.3365, 0.2173, 0.6305], ["O", "2i", 0.42, 0.2917, 1.0035], ["S", "2i", 0.2138, 0.2162, 0.4937], ["S", "2i", 0.37, 0.811, 0.0028]], "relaxed_in": "r²SCAN+rVV10", "starting_structure": "a measured one from the Crystallography Open Database"}, "values": {"sites": {"N1": {"Vzz_1e21_V_per_m2": -2.79, "asymmetry": 0.86, "Vzz_axis": "at 35° to the line to its nearest atom, an H", "isotope": "14N", "quadrupole_coupling_size_MHz": 1.38, "highest_NQR_line_MHz": 1.33}, "N2": {"Vzz_1e21_V_per_m2": -2.94, "asymmetry": 0.89, "Vzz_axis": "at 50° to the line to its nearest atom, an H", "isotope": "14N", "quadrupole_coupling_size_MHz": 1.45, "highest_NQR_line_MHz": 1.41}, "H1": {"Vzz_1e21_V_per_m2": 3.41, "asymmetry": 0.12, "isotope": "2H", "quadrupole_coupling_size_MHz": 0.236, "highest_NQR_line_MHz": 0.184}, "H2": {"Vzz_1e21_V_per_m2": 2.71, "asymmetry": 0.06, "isotope": "2H", "quadrupole_coupling_size_MHz": 0.187, "highest_NQR_line_MHz": 0.143}, "H3": {"Vzz_1e21_V_per_m2": 2.63, "asymmetry": 0.06, "isotope": "2H", "quadrupole_coupling_size_MHz": 0.182, "highest_NQR_line_MHz": 0.139}, "H4": {"Vzz_1e21_V_per_m2": 2.47, "asymmetry": 0.07, "isotope": "2H", "quadrupole_coupling_size_MHz": 0.171, "highest_NQR_line_MHz": 0.131}, "H5": {"Vzz_1e21_V_per_m2": 3.45, "asymmetry": 0.09, "isotope": "2H", "quadrupole_coupling_size_MHz": 0.238, "highest_NQR_line_MHz": 0.184}, "H6": {"Vzz_1e21_V_per_m2": 2.61, "asymmetry": 0.08, "isotope": "2H", "quadrupole_coupling_size_MHz": 0.18, "highest_NQR_line_MHz": 0.139}, "H7": {"Vzz_1e21_V_per_m2": 2.67, "asymmetry": 0.06, "isotope": "2H", "quadrupole_coupling_size_MHz": 0.184, "highest_NQR_line_MHz": 0.141}, "H8": {"Vzz_1e21_V_per_m2": 2.38, "asymmetry": 0.02, "isotope": "2H", "quadrupole_coupling_size_MHz": 0.164, "highest_NQR_line_MHz": 0.124}, "H9": {"Vzz_1e21_V_per_m2": 2.64, "asymmetry": 0.07, "isotope": "2H", "quadrupole_coupling_size_MHz": 0.182, "highest_NQR_line_MHz": 0.14}, "H10": {"Vzz_1e21_V_per_m2": 2.62, "asymmetry": 0.06, "isotope": "2H", "quadrupole_coupling_size_MHz": 0.181, "highest_NQR_line_MHz": 0.139}, "H11": {"Vzz_1e21_V_per_m2": 2.17, "asymmetry": 0.07, "isotope": "2H", "quadrupole_coupling_size_MHz": 0.15, "highest_NQR_line_MHz": 0.115}, "H12": {"Vzz_1e21_V_per_m2": 2.62, "asymmetry": 0.08, "isotope": "2H", "quadrupole_coupling_size_MHz": 0.181, "highest_NQR_line_MHz": 0.139}, "H13": {"Vzz_1e21_V_per_m2": 2.79, "asymmetry": 0.01, "isotope": "2H", "quadrupole_coupling_size_MHz": 0.193, "highest_NQR_line_MHz": 0.145}, "H14": {"Vzz_1e21_V_per_m2": 2.6, "asymmetry": 0.08, "isotope": "2H", "quadrupole_coupling_size_MHz": 0.18, "highest_NQR_line_MHz": 0.138}, "Zn": {"Vzz_1e21_V_per_m2": 2.17, "asymmetry": 0.5, "isotope": "67Zn", "quadrupole_coupling_size_MHz": 6.4, "highest_NQR_line_MHz": 1.84}, "C1": {"Vzz_1e21_V_per_m2": 3.63, "asymmetry": 0.37}, "C2": {"Vzz_1e21_V_per_m2": 3.64, "asymmetry": 0.37}, "C3": {"Vzz_1e21_V_per_m2": 3.53, "asymmetry": 0.34}, "C4": {"Vzz_1e21_V_per_m2": 3.65, "asymmetry": 0.41}, "O1": {"Vzz_1e21_V_per_m2": -12.0, "asymmetry": 0.93, "isotope": "17O", "quadrupole_coupling_size_MHz": 7.4, "highest_NQR_line_MHz": 1.98}, "O2": {"Vzz_1e21_V_per_m2": 11.8, "asymmetry": 0.14, "isotope": "17O", "quadrupole_coupling_size_MHz": 7.28, "highest_NQR_line_MHz": 2.18}, "O3": {"Vzz_1e21_V_per_m2": 12.6, "asymmetry": 0.38, "isotope": "17O", "quadrupole_coupling_size_MHz": 7.79, "highest_NQR_line_MHz": 2.27}, "O4": {"Vzz_1e21_V_per_m2": 12.6, "asymmetry": 0.24, "isotope": "17O", "quadrupole_coupling_size_MHz": 7.8, "highest_NQR_line_MHz": 2.31}, "O5": {"Vzz_1e21_V_per_m2": 12.8, "asymmetry": 0.24, "isotope": "17O", "quadrupole_coupling_size_MHz": 7.91, "highest_NQR_line_MHz": 2.35}, "O6": {"Vzz_1e21_V_per_m2": 12.8, "asymmetry": 0.29, "isotope": "17O", "quadrupole_coupling_size_MHz": 7.93, "highest_NQR_line_MHz": 2.34}, "O7": {"Vzz_1e21_V_per_m2": 12.2, "asymmetry": 0.06, "isotope": "17O", "quadrupole_coupling_size_MHz": 7.54, "highest_NQR_line_MHz": 2.26}, "S1": {"Vzz_1e21_V_per_m2": -20.5, "asymmetry": 0.12, "isotope": "33S", "quadrupole_coupling_size_MHz": 34.5, "highest_NQR_line_MHz": 17.3}, "S2": {"Vzz_1e21_V_per_m2": -20.7, "asymmetry": 0.1, "isotope": "33S", "quadrupole_coupling_size_MHz": 34.8, "highest_NQR_line_MHz": 17.4}}}, "ground_state": {"method": "r²SCAN+rVV10", "program": "dft", "energy_above_hull_meV_per_atom": 161, "magnetic_order": "none"}, "notes_on_the_results": {"notes": ["By Löwdin's projections, N1's p orbital along the axis of Vzz holds 1.42 electrons, and the two across it 1.27 each on average; N2's p orbital along the axis of Vzz holds 1.43 electrons, and the two across it 1.26 each on average. These counts move charge from anions to cations, so they compare only between sites with like neighbours, and to about 0.03 electron. In our tests an imbalance of under 0.2 electron followed the gradient poorly.", "Where the asymmetry is near 1, Vzz's sign and axis say little."]}, "run_times": {"this_property": ["r²SCAN+rVV10 single point with electric field gradients (60 atoms, 90 k-points): 45 s on 16 vCPUs (AMD EPYC).", "r²SCAN+rVV10 single point (60 atoms, 90 k-points): 44 s on 16 vCPUs (AMD EPYC).", "Together these used 24 vCPU-minutes."]}}